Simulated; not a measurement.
{"formula": "CaNiRhP2", "space_group": "I4/mmm", "property": "optical response and colour of a metal", "method": {"name": "r²SCAN", "program": "dft", "known_error": "In our tests on 21 metals, its reflectance near 633 nm missed the measured one by 4 percentage points in the median, but by 19 to 28 in copper, TiN and AuAl₂, and in an earlier test by 38 in VN."}, "notes": ["The spectrum is that of independent particles, without local fields or spin–orbit coupling. The free electrons' damping isn't calculated, but taken as 0.1 eV. The transitions between bands are smeared by 0.1 eV, and their lifetimes, which would smooth peaks and dips, are left out.", "A reflectance is a flat surface's at normal incidence, and the colour is that of its mirror reflection in daylight. They and ε are means over polarisations. The film is free-standing and has that mean ε, and the sunlight is AM1.5G. The sphere is far smaller than the wavelength, and a value for a range is a mean over photon energy.", "The lowest plasmon is taken as the first energy at which ε₁ rises through zero with an ε₂ under 2, or under 5 if that zero is sharp. The strongest peak of energy loss can lie far higher. Over 8 eV ε₁ often grazes zero, so the plasmon can be many eV wide, and another zero could have counted. Its energy hasn't been tested against measurement."], "values": {"unscreened_plasma_energy_of_free_electrons_eV": 3.71, "least_unscreened_plasma_energy_over_polarisations_eV": 1.38, "polarisation_of_plasmon_and_onset": "across c", "lowest_plasmon_eV": 18.96, "interband_onset_eV": null, "reflectance_percent": {"450 nm": 45, "550 nm": 50, "633 nm": 58, "650 nm": 59}, "permittivity_at_633_nm": {"ε1": -5.6, "ε2": 19}, "interband_ε2": {"0.5 eV": 49, "0.75 eV": 40, "1 eV": 30, "1.25 eV": 26, "1.5 eV": 24, "2 eV": 17, "3 eV": 10, "5 eV": 7.1}, "plasmonic_quality_−ε1/ε2_at_633_nm": 0.29, "colour_CIELAB": {"L*": 77, "a*": 3, "b*": 6, "C*": 7}, "sunlight_absorbed_by_an_opaque_piece_percent": 44, "daylight_through_a_10_nm_film_percent": 30, "width_of_hyperbolic_range_eV": 0.06, "absorption_of_a_small_sphere_in_water_um2_per_um3": {"400 to 700 nm": 18, "700 to 1350 nm": 5.3}, "mean_interband_ε2_from_800_to_2500_nm": 33}, "structure": {"cell": {"a": 4.009, "c": 18.704}, "sites": [["Ca", "4e", 0, 0, 0.1273], ["Ni", "4e", 0, 0, 0.3055], ["Rh", "4c", 0, 0.5, 0], ["P", "4d", 0, 0.5, 0.25], ["P", "4e", 0, 0, 0.4257]], "relaxed_in": "r²SCAN", "starting_structure": "a calculated one, made by putting other elements into a structure from the Materials Project or the Crystallography Open Database and relaxing it with the learned potential PET-OMat"}, "ground_state": {"method": "r²SCAN", "program": "dft", "energy_above_hull_meV_per_atom": 49, "magnetic_order": "none"}, "notes_on_the_results": {"notes": ["The free electrons' plasma energy is 3.71 eV (4.4 across c and 1.4 along c). The plasmon is given for light polarised across c, where the crystal conducts best. That polarisation's ε₁ first rises through zero at 4.06 eV, but with an ε₂ of 6.7 that is too damped to count as a plasmon. The lowest zero that is sharp, or has little loss, is the plasmon at 18.96 eV.", "For light polarised across c, the ε₂ of the transitions between bands is already over 1 at 0.3 eV, the lowest energy that is looked at, so no onset is given. A clear window, in which it stays under 1 just above the plasmon, is looked for only where the plasmon lies under 5 eV.", "At 633 nm, by axis, ε is −7.7 + 22i across c and −1.2 + 13i along c. Depending on the polarisation, it reflects 63% across c and 49% along c, a contrast of 14 points.", "The absorption of a small sphere of it in water has no strong, clear peak between 0.5 and 5 eV, but rises to 53 μm² per μm³ by 5 eV. The sphere's plasmon needs ε₁ near −3.5 and a small ε₂.", "From 0.3 eV, the lowest energy that is looked at, to 0.36 eV the crystal is hyperbolic: ε₁ is negative for one polarisation and positive for another, and in both larger in size than ε₂. The loss matters least at 0.30 eV, where ε is −152 + 112i across c and 36 + 15i along c. Its upper end is set by the negative ε₁, and just beyond it ε is −86 + 90i across c."]}, "run_times": {"this_property": ["r²SCAN single point with independent-particle optics (10 atoms, 512 k-points, 133 bands, k·p interpolation between the k-points): 1.7 min on 4 vCPUs (AMD EPYC)."]}}